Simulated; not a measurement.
{"reaction": "ZnH(NEt2) → Zn(NEt2) + H", "what": "Loss of H from (diethylamido)hydridozinc as a radical, in the gas", "ligands": {"NEt2": "diethylamido"}, "about": "Each species is calculated as one uncharged molecule in vacuum, in its lowest form found, whatever its form in a real solid, liquid or vapour. Molecules are chosen to fill series, and some have never been made.", "series": ["Loss of X from Zn(NEt2)X as a radical, in the gas", "Loss of H from ZnHZ as a radical, in the gas"], "method": {"program": "The DFT code, in Gaussian basis sets, with all electrons and scalar relativity (X2C).", "structures": "Shapes, conformers and spins were searched with the learned potential OrbMol-v2. The lowest few of each spin were then relaxed in PBE0-D3(BJ), which also gave the harmonic vibrations. That used x2c-TZVPPall on C and H, and the energies' basis on other atoms.", "energies": "Single points on those structures, each with a search for lower electronic states, in x2c-TZVPPall (quadruple zeta from K on) with added diffuse functions, and with no counterpoise correction. Open shells are unrestricted, and so is a singlet where that lowers it. Each species has the spin that is lowest in ωB97M-V, which is the main method. ωB97M(2) is a double hybrid.", "CCSD(T)": "On restricted Hartree–Fock orbitals, in x2c-TZVPPall, plus MP2's change on going to x2c-QZVPPall with added diffuse functions. Hf to Hg instead have cc-pwCVTZ-PP and cc-pwCVQZ-PP, with core potentials. The valence is correlated, with any shells just under it, and the rest is frozen. It isn't extrapolated to a complete basis.", "thermal_terms": "An ideal gas at 1 bar, of rigid rotors with PBE0-D3(BJ)'s unscaled harmonic vibrations. The entropy of modes under about 100 cm⁻¹ is damped by Grimme's formula. Only one conformer counts, so entropies and free energies of floppy molecules are rough. All the methods share these terms, and the spin–orbit shift.", "charges_and_bond_orders": "Intrinsic charges and spin populations come from the DFT code's own form of intrinsic atomic orbitals, and bond orders are Wiberg–Mayer indices in similar orbitals.", "spin_orbit_coupling": "Only degenerate radicals' first-order lowering is counted, from their PBE0 orbitals, or for a free atom from the DFT code's built-in PBE atom."}, "check_against_measurements": "On 36 measured main-group bond enthalpies (nearly all to H, halogens or alkyls, and none of them to Ga or In), ωB97M-V is off by a mean of 10 kJ/mol (3.1%), and passes the marks that were set beforehand. Its changes between like molecules are 18% off, and 40 of the 40 clear ones have the right sign. The other methods' mean errors are PBE0-D3(BJ) 4.7% on 39, r²SCAN-D4 5.4% on 39, ωB97M(2) 3.3%, CCSD(T) 3.3% on 38. Cases that the two ωB97M functionals were probably fitted to don't count for those.", "check_of_the_search": "Of 139 random reactions that were searched again, with 2.5 times the effort and other random starts, 0 of 263 species and 2 of 32 saddles came out over 4 kJ/mol lower. The largest fall in a barrier was 41 kJ/mol (13%). The reaction enthalpies moved by a mean of 0.1 kJ/mol (0.04%). That leaves out 1 whose repeat hadn't ended.", "products_less_reactants": {"enthalpy_at_298_K_kJ_per_mol": {"ωB97M-V": 349.1, "PBE0-D3(BJ)": 330.2, "r²SCAN-D4": 336.2, "ωB97M(2)": 347.3, "CCSD(T)": 352.5}, "agreement": "The 5 values agree on its sign. They span 22 kJ/mol, or 6% of ωB97M-V's.", "its_parts_kJ_per_mol": {"ωB97M-V electronic energy": 363.5, "spin–orbit shift": 0.0, "PBE0-D3(BJ) zero-point energy": -19.6, "heating to 298 K": 5.2}, "PBE0-D3(BJ)_entropy_at_298_K_J_per_mol_K": 121, "ωB97M-V_Gibbs_energy_at_1_bar_kJ_per_mol": {"298 K": 313, "500 K": 288, "700 K": 262}, "D3(BJ)_dispersion's_part_of_PBE0's_value_kJ_per_mol": 1.7}, "the_broken_bond_in_PBE0-D3(BJ)": {"ligand": "H", "distances_Å": {"Zn–H": 1.505}, "bond_order": 0.63, "relaxed_force_constant_N_per_m": 236, "ligand's_intrinsic_charge_e": -0.47, "ligand's_Bader_charge_e": -0.33, "electronic_energy_to_part_the_unrelaxed_fragments_kJ_per_mol": 347, "their_relaxation_afterwards_kJ_per_mol": {"the rest": -3, "the ligand": 0}}, "ceilings_on_the_rate": {"method": "A rough ceiling, as no path was searched: the equilibrium constant, times the rate at which the two products would rejoin if every collision of hard spheres 5 Å across did so, and at most kT/h. A barrier to rejoining, a change of spin or the need to line up makes the real rate lower, perhaps by powers of ten. It's the forward rate alone, in the high-pressure limit, so a small molecule at a reactor's pressure can be far slower, and a surface far faster. The rates aren't checked against measurements, and an error of 10 kJ/mol changes one 8-fold at 300 °C. The methods share their entropies, whose error can be tenfold too, and isn't in the spread.", "200 °C": {"log10_of_the_rate_per_s": {"ωB97M-V": -21.6, "PBE0-D3(BJ)": -19.5, "r²SCAN-D4": -20.2, "ωB97M(2)": -21.4, "CCSD(T)": -22.0}, "spread_across_methods_in_powers_of_ten": 2.5, "in_ωB97M-V": {"set_by": "the products' parting", "ΔH_kJ_per_mol": 351, "log10_of_the_prefactor_of_exp(−ΔH/RT)_per_s": 17.1}}, "300 °C": {"log10_of_the_rate_per_s": {"ωB97M-V": -14.9, "PBE0-D3(BJ)": -13.1, "r²SCAN-D4": -13.7, "ωB97M(2)": -14.7, "CCSD(T)": -15.2}, "spread_across_methods_in_powers_of_ten": 2.0, "in_ωB97M-V": {"set_by": "the products' parting", "ΔH_kJ_per_mol": 351, "log10_of_the_prefactor_of_exp(−ΔH/RT)_per_s": 17.2}}, "400 °C": {"log10_of_the_rate_per_s": {"ωB97M-V": -10.1, "PBE0-D3(BJ)": -8.7, "r²SCAN-D4": -9.1, "ωB97M(2)": -10.0, "CCSD(T)": -10.4}, "spread_across_methods_in_powers_of_ten": 1.7, "in_ωB97M-V": {"set_by": "the products' parting", "ΔH_kJ_per_mol": 352, "log10_of_the_prefactor_of_exp(−ΔH/RT)_per_s": 17.2}}}, "species": [{"species": "ZnH(NEt2)", "name": "(diethylamido)hydridozinc", "formula": "C4H11NZn", "spin": "singlet", "starts_relaxed": {"by the learned potential": 32, "by DFT, until clearly higher": 1}, "in_PBE0-D3(BJ)": {"bonds_to_the_centre": [{"ligand": "H", "count": 1, "distances_Å": {"Zn–H": 1.505}, "bond_order": 0.63, "relaxed_force_constant_N_per_m": 236, "ligand's_intrinsic_charge_e": -0.47}, {"ligand": "NEt2", "count": 1, "distances_Å": {"Zn–N": 1.813}, "bond_order": 0.45, "relaxed_force_constant_N_per_m": 335, "ligand's_intrinsic_charge_e": -0.7}], "angles_degrees": {"H–Zn–N": [180]}, "centre's_charge_e": {"intrinsic": 1.17, "Bader": 0.87}, "dipole_moment_D": 0.7, "highest_filled_level_eV": -5.7, "orbital_gap_eV": 5.45, "zero_point_energy_kJ_per_mol": 379.2, "entropy_at_298_K_J_per_mol_K": 377, "strongest_harmonic_infrared_bands_[cm⁻¹,km/mol]": [[1227, 90], [1246, 67], [2011, 125], [2947, 323], [3125, 62]], "atoms_Å": "Zn 0.000 0.000 0.000; H -0.130 -0.772 1.285; C 0.984 2.828 -0.243; C 0.633 2.283 -1.611; N 0.157 0.929 -1.549; C -0.188 0.382 -2.832; C -0.687 -1.043 -2.731; H 0.110 2.825 0.415; H 1.773 2.231 0.226; H 1.345 3.855 -0.306; H 1.521 2.349 -2.262; H -0.123 2.937 -2.074; H -0.961 0.999 -3.320; H 0.683 0.409 -3.509; H -0.944 -1.445 -3.712; H -1.584 -1.100 -2.107; H 0.078 -1.697 -2.298"}}, {"species": "Zn(NEt2)", "name": "(diethylamido)zinc", "formula": "C4H10NZn", "spin": "doublet", "⟨S²⟩_in_ωB97M-V": 0.755, "starts_relaxed": {"by the learned potential": 32, "by DFT, until clearly higher": 3}, "in_PBE0-D3(BJ)": {"bonds_to_the_centre": [{"ligand": "NEt2", "count": 1, "distances_Å": {"Zn–N": 1.893}, "bond_order": 0.55, "relaxed_force_constant_N_per_m": 132, "ligand's_intrinsic_charge_e": -0.68}], "centre's_charge_e": {"intrinsic": 0.67, "Bader": 0.47}, "centre's_intrinsic_spin_population": 0.66, "dipole_moment_D": 0.43, "highest_filled_level_eV": -5.37, "orbital_gap_eV": 2.91, "zero_point_energy_kJ_per_mol": 359.6, "entropy_at_298_K_J_per_mol_K": 383, "strongest_harmonic_infrared_bands_[cm⁻¹,km/mol]": [[1202, 55], [2933, 222], [2961, 111], [3096, 69], [3128, 50]], "atoms_Å": "Zn 0.000 0.000 0.000; C -0.083 -2.678 1.506; C 0.976 -2.674 0.424; N 1.336 -1.341 0.012; C 2.334 -1.333 -1.028; C 2.701 0.068 -1.466; H -1.026 -2.255 1.140; H 0.242 -2.091 2.367; H -0.295 -3.694 1.844; H 1.878 -3.175 0.810; H 0.635 -3.293 -0.424; H 3.239 -1.832 -0.645; H 2.023 -1.922 -1.908; H 3.037 0.665 -0.615; H 3.501 0.052 -2.209; H 1.846 0.578 -1.924"}}, {"species": "H", "name": "hydrogen atom", "formula": "H", "smiles": "[H]", "spin": "doublet", "⟨S²⟩_in_ωB97M-V": 0.75}], "run_times": ["search over shapes, conformers and spins, with the learned potential OrbMol-v2, 2 runs (16 to 17 atoms): 41 to 92 s each on 4 vCPUs (AMD EPYC, Intel Xeon).", "PBE0-D3(BJ) relaxations and vibrations, in the DFT code, 2 runs (16 to 17 atoms): 140 to 238 s each on 8 vCPUs (AMD EPYC).", "single points in four functionals, with PBE0's charges and bond orders, in the DFT code, 2 runs (16 to 17 atoms): 86 to 95 s each on 8 vCPUs (AMD EPYC).", "PBE0-D3(BJ) relaxations and vibrations, in the DFT code (1 atoms): 4 s on 4 vCPUs (Intel Xeon).", "single points in four functionals, with PBE0's charges and bond orders, in the DFT code (1 atoms): 7 s on 4 vCPUs (Intel Xeon).", "CCSD(T) in a triple-zeta basis, and MP2 in a quadruple-zeta one, in the DFT code (17 atoms): 296 s on 16 vCPUs (AMD EPYC).", "CCSD(T) in a triple-zeta basis, and MP2 in a quadruple-zeta one, in the DFT code, in which at least one calculation stopped for want of memory (16 atoms): 100 s on 16 vCPUs (AMD EPYC).", "CCSD(T) in a triple-zeta basis, and MP2 in a quadruple-zeta one, in the DFT code (16 atoms): 642 s on 32 vCPUs (Intel Xeon).", "CCSD(T) in a triple-zeta basis, and MP2 in a quadruple-zeta one, in the DFT code (1 atoms): 2 s on 4 vCPUs (AMD EPYC).", "PBE0-D3(BJ) single points of the two unrelaxed fragments, in the DFT code (16 atoms): 14 s on 4 vCPUs (AMD EPYC)."]}